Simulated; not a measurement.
{"formula": "TiCoNiZn", "space_group": "F-43m", "property": "relaxed structure and formation energy", "method": {"name": "r²SCAN", "program": "dft", "known_error": "On magnetic metals in our tests, it missed measured formation enthalpies by 0.08 eV per atom and volumes by 2% on average. Its competing phases and elements may have used any of our builds. Put on one zero, their energies agreed within 0.13 meV per atom in nine of ten, but about one magnetic run in fifty ended in another state."}, "notes": ["A learned potential took the relaxation's first steps, and DFT finished it. No distortion of lower symmetry was looked for, except any that an order of spins or orbitals brings, so the crystal may be unstable against one.", "The hull is built from a list of measured and predicted phases of these elements, in the same method. Most of those were relaxed by a learned potential and then loosely by DFT, which in a few left the potential's cell as it was.", "In our tests the cohesive energies of 22 transition metals missed by 0.4 eV per atom on average, and a compound carries its elements' errors in proportion.", "The states at the Fermi level are averaged over about 0.1 eV.", "Our list of phases has no other structure of this formula, so none was compared.", "r²SCAN puts the magnetic metals Cr, Fe and Co too low in energy beside many of their compounds, so one that has been made can seem unstable, most of all where that element is among its competing phases. In our tests, the formation energies of CoSb, Co₂P, Zr₂Co, HfCo₂, FeGe, FeSi and Cr₃Si lay about 0.1 to 0.2 eV per atom above measured ones, but those of Pt's alloys with Cr or Fe (CrPt₃, FePt, FePt₃ and Fe₃Pt) lay about as far below.", "r²SCAN can give a metal moments that are too large, or that the real one lacks, and can choose the wrong order."], "structure": {"cell": {"a": 5.818}, "sites": [["Ti", "4a", 0, 0, 0], ["Co", "4c", 0.25, 0.25, 0.25], ["Ni", "4d", 0.75, 0.75, 0.75], ["Zn", "4b", 0.5, 0.5, 0.5]], "relaxed_in": "r²SCAN", "before_relaxation": {"source": "a calculated one from the Alexandria database", "space_group": "I-4m2", "cell": {"a": 3.905, "c": 6.535}, "sites": [["Ti", "2a", 0, 0, 0], ["Co", "2c", 0, 0.5, 0.25], ["Ni", "2d", 0, 0.5, 0.75], ["Zn", "2b", 0, 0, 0.5]]}}, "values": {"formation_energy_eV_per_atom": -0.373, "energy_above_hull_meV_per_atom": 0, "cohesive_energy_eV_per_atom": 4.26, "band_gap_eV": 0.0, "states_at_fermi_level_per_eV_per_atom": 0.4, "unenhanced_sommerfeld_coefficient_mJ_per_K2_per_mol_of_atoms": 0.94, "density_g_per_cm3": 7.79, "volume_Å3_per_atom": 12.31, "magnetic_order": "antiferromagnetic", "kind_of_order_is_decided_in_this_method": true, "net_moment_μB_per_formula_unit": 0.0, "dimensions_of_bonding": 3, "is_polar": false, "nearest_neighbours_Å": {"Co–Zn": 2.52, "Ti–Ni": 2.52}, "neighbours": {"Ti": "4 Ni at 2.52 Å, 4 Co at 2.52 Å and 6 Zn at 2.91 Å", "Co": "4 Zn at 2.52 Å, 4 Ti at 2.52 Å and 6 Ni at 2.91 Å", "Ni": "4 Ti at 2.52 Å, 4 Zn at 2.52 Å and 6 Co at 2.91 Å", "Zn": "4 Co at 2.52 Å, 4 Ni at 2.52 Å and 6 Ti at 2.91 Å"}, "lowest_mixture_of_other_formulas": [{"formula": "Ti3Co4Zn", "space_group": "R-3m", "share_of_atoms": 0.5, "formation_energy_eV_per_atom": -0.363, "structure_is_from": "Alexandria"}, {"formula": "TiNi3", "space_group": "P6_3/mmc", "share_of_atoms": 0.25, "formation_energy_eV_per_atom": -0.465, "structure_is_from": "the Materials Project"}, {"formula": "Ni16Zn53", "space_group": "Cmce", "share_of_atoms": 0.233, "formation_energy_eV_per_atom": -0.201, "structure_is_from": "the Materials Project"}, {"formula": "NiZn", "space_group": "P4/mmm", "share_of_atoms": 0.017, "formation_energy_eV_per_atom": -0.254, "structure_is_from": "the Materials Project"}], "energy_above_that_mixture_meV_per_atom": -24}, "notes_on_the_results": {"notes": ["The crystal's relaxation began in space group I-4m2 with 4 atoms in the primitive cell, and ended within 0.03 Å of the higher symmetry of space group F-43m.", "The formation energy is relative to ω-Ti (lower in r²SCAN than its usual form), ferromagnetic fcc Co (lower in r²SCAN than its usual form), ferromagnetic fcc Ni and hcp Zn."]}, "run_times": {"relaxation_and_ground_state": ["The learned potential PET-OMat, first guess at the structure, which DFT may not use (4 atoms): 12 s on 4 vCPUs (Intel Xeon).", "r²SCAN single point, 15 runs: from 7 s (4 atoms, 9×9×9 k-mesh, light settings) to 49 s (16 atoms, 6×6×6 k-mesh, spin-polarised, light settings) on 4 vCPUs, summing to 4.6 min.", "r²SCAN single point, 2 runs (8 atoms, spin-polarised, light settings): 15 s (432 k-points) and 16 s (500 k-points) on 16 vCPUs.", "r²SCAN relaxation, 3 runs (4 atoms, spin-polarised): from 29 s (9×9×9 k-mesh, 4 steps) to 50 s (800 k-points, 5 steps) on 4 vCPUs (Intel Xeon), summing to 1.9 min.", "r²SCAN relaxation, 2 runs (spin-polarised): 16 s (8 atoms, 392 k-points, 5 steps) and 28 s (4 atoms, 16×16×16 k-mesh, 4 steps) on 16 vCPUs.", "r²SCAN single point with band energies (8 atoms, 864 k-points, bands at 207 k-points, spin-polarised): 34 s on 16 vCPUs (AMD EPYC).", "Together these used 56 vCPU-minutes."]}}